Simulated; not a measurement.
{"material": "amorphous Sn₆₉In₂₂Ga₉ oxide", "nominal_atomic_percent": {"Ga": 3.16, "In": 7.73, "O": 64.85, "Sn": 24.25}, "how_its_cells_were_made": "The learned potential PET-MAD-S 1.6 cooled 6 melts of about 99 atoms (starting temperature 3400 to 3800 K) at 75 to 83 K/ps, with its pressure corrected to DFT's, to 45% of their starting temperature, and then to 300 K in a few ps. VASP, in r²SCAN+rVV10 without spin, then relaxed each glass's atoms and volume at 0 K. Springs kept the hot anions from pairing. So fast a quench leaves more disorder than a real glass has, and the composition may really crystallise or unmix.", "cell": "Number 5 of 5. One cell's values scatter about the glass's.", "atoms_in_the_cell": {"Ga": 3, "In": 7, "O": 63, "Sn": 24}, "structure": {"method": "A learned potential's quench, last relaxed in r²SCAN+rVV10 by our DFT code.", "cubic_cell_side_angstrom": 10.728, "positions_angstrom": {"Ga": [[9.1, 1.95, 1.32], [0.74, 1.38, 2.81], [2.41, 0.46, 8.52]], "In": [[6.25, 3.34, 6.07], [7.94, 1.24, 9.0], [10.52, 5.93, 9.97], [1.64, 3.82, 1.02], [5.66, 5.82, 7.89], [4.94, 8.1, 3.8], [9.98, 9.58, 0.66]], "O": [[9.96, 8.32, 9.46], [9.78, 7.2, 4.7], [2.79, 2.1, 9.34], [3.69, 4.53, 8.29], [2.75, 9.04, 7.5], [7.8, 2.66, 7.55], [6.28, 5.86, 1.04], [6.16, 4.13, 9.31], [1.51, 7.04, 9.37], [7.23, 2.94, 4.34], [9.37, 8.26, 2.22], [3.2, 6.15, 1.01], [1.68, 5.81, 3.91], [2.4, 1.54, 6.83], [6.37, 0.44, 5.6], [6.17, 1.28, 10.2], [7.73, 5.92, 3.43], [3.79, 10.06, 4.98], [9.43, 2.26, 3.2], [5.05, 5.06, 6.03], [8.12, 10.2, 8.04], [4.77, 0.17, 2.13], [1.98, 4.64, 6.17], [9.21, 1.29, 5.8], [0.16, 2.78, 7.43], [1.37, 4.42, 9.64], [2.43, 0.9, 2.02], [9.19, 4.26, 9.45], [7.27, 6.47, 9.09], [4.36, 7.01, 9.05], [5.03, 2.4, 7.41], [1.26, 1.91, 4.43], [8.81, 6.34, 0.45], [0.65, 10.65, 8.07], [4.88, 9.39, 0.04], [10.39, 10.63, 2.56], [8.37, 9.78, 4.57], [6.41, 8.68, 2.39], [7.52, 5.12, 6.64], [0.6, 5.68, 1.27], [6.49, 7.89, 5.2], [3.61, 7.35, 5.32], [5.53, 3.03, 2.05], [9.18, 0.77, 10.61], [4.34, 0.15, 8.09], [10.34, 5.63, 7.44], [4.44, 2.29, 4.77], [3.43, 8.36, 2.4], [1.24, 8.78, 1.04], [9.6, 4.57, 5.07], [0.99, 7.6, 6.51], [6.07, 8.63, 7.87], [0.58, 10.01, 5.41], [7.73, 9.05, 0.12], [8.28, 3.68, 1.33], [8.48, 7.94, 6.92], [0.28, 2.35, 1.26], [1.26, 8.34, 3.72], [7.64, 0.74, 2.17], [4.7, 5.88, 3.43], [3.86, 3.94, 0.07], [2.57, 9.87, 9.87], [3.0, 3.71, 2.65]], "Sn": [[6.37, 10.37, 1.05], [8.04, 1.05, 4.21], [4.68, 4.8, 1.76], [0.41, 5.9, 5.57], [2.03, 3.44, 7.86], [10.15, 9.09, 3.92], [4.35, 9.02, 8.85], [4.79, 2.67, 9.42], [8.56, 4.07, 3.36], [1.74, 7.11, 2.17], [4.34, 0.87, 6.17], [3.01, 5.74, 9.77], [0.42, 1.17, 6.08], [3.07, 9.87, 1.15], [3.44, 5.37, 4.9], [7.25, 9.49, 6.3], [8.02, 6.61, 5.41], [4.06, 1.94, 2.84], [2.27, 8.82, 5.47], [7.57, 4.91, 10.49], [7.95, 8.32, 8.91], [7.68, 7.29, 1.78], [0.9, 8.62, 8.29], [9.22, 4.01, 7.41]]}}, "density": {"method": "The volume that VASP's r²SCAN+rVV10 gave after the learned potential's quench.", "known_error": "It was 4% from the measured density (root mean square) in 45 oxide glasses and dense films.", "g_per_cm3": 6.55}, "thermal_conductivity": {"method": "Calculated by the harmonic theory of Allen and Feldman, in r²SCAN+rVV10 without spin, by our plane-wave PAW DFT code. That relaxed the cell's atoms again at its volume, to 0.003 eV/Å, and found its force constants by perturbation theory, at 500 eV and Γ. They were interpolated to 4×4×4 wavevectors, with the long-ranged forces of the Born charges. A mode's diffusivity sums its couplings to the others by the heat flux, and we gave that sum's delta function a Gaussian's standard deviation of 1.1 meV, which is four spacings of the lower half of the modes. The modes have Bose–Einstein statistics, and the structure is frozen at every temperature. Anharmonicity, the long free paths of sound waves, any electrons' heat and a film's interfaces are left out.", "known_error": "It usually reads low, and it failed its check on films. For about 55 bulk oxide glasses at room temperature, it gave a median 0.8 of the measured value, and 0.65 to 1.1 for eight in ten. About a quarter of those were measured as diffusivities, which we multiplied by our own heat capacities. For 19 oxide and nitride films the median was 0.8 too, but that range was 0.5 to 1.6, and it predicted the changes between one laboratory's films no better than assuming none. In–Zn and In–Ga–Zn oxides read 0.45 to 0.75, and no oxide of Hf or Zr could be checked. Other temperatures are nearly unchecked, and the cold values can be much lower still, as Si₃N₄'s was at 100 K.", "at_300_k_w_per_m_k": 0.832, "along_x_y_and_z_at_300_k_w_per_m_k": [0.853, 0.843, 0.801], "by_temperature_w_per_m_k": {"100 K": 0.446, "150 K": 0.598, "200 K": 0.705, "250 K": 0.78, "300 K": 0.832, "400 K": 0.897, "500 K": 0.933, "600 K": 0.954}}, "dielectric_response": {"method": "Perturbation theory in r²SCAN+rVV10 by our DFT code, on a shifted 2×2×2 mesh, with the ions' part from the harmonic modes at Γ. One soft mode can dominate that part in a cell.", "known_error": "These weren't themselves checked against measurements. In 356 oxide cells both constants were a median 2% above those of a method in VASP, whose static constant erred by about 25% against measured oxides. That one was 1.6 to 1.8 times too high for five of nine films with much La or Zr, and only 0.4 to 0.6 of the four highest measured constants, those of Nb₂O₅, SrTa₂O₆, LaLuO₃ and a bismuth borate.", "electronic_dielectric_constant": 4.34, "static_dielectric_constant": 14.7, "mean_born_charges_e": {"Ga": 2.99, "In": 3.43, "O": -2.09, "Sn": 4.11}}, "notes_on_the_results": {"remarks": ["One melt gave no relaxation. The relaxation stalled."]}, "run_times": ["r²SCAN+rVV10 relaxation, perturbation theory with a field and Allen–Feldman sums in our DFT code (97 atoms): 610 s on 16 vCPUs (AMD EPYC)."]}